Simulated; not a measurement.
{"material": "amorphous Zn₆₉Ga₂₂In₉ oxide", "nominal_atomic_percent": {"Ga": 10.21, "In": 4.18, "O": 53.6, "Zn": 32.02}, "how_its_cells_were_made": "The learned potential PET-MAD-S 1.6 cooled 6 melts of about 98 atoms (starting temperature 2700 to 3100 K) at 58 to 68 K/ps, with its pressure corrected to DFT's, to 45% of their starting temperature, and then to 300 K in a few ps. VASP, in r²SCAN+rVV10 without spin, then relaxed each glass's atoms and volume at 0 K. Springs kept the hot anions from pairing. So fast a quench leaves more disorder than a real glass has, and the composition may really crystallise or unmix.", "cell": "Number 1 of 6. One cell's values scatter about the glass's.", "atoms_in_the_cell": {"Ga": 10, "In": 4, "O": 53, "Zn": 32}, "structure": {"method": "A learned potential's quench, last relaxed in r²SCAN+rVV10 by our DFT code.", "cubic_cell_side_angstrom": 10.798, "positions_angstrom": {"Ga": [[10.0, 9.72, 4.21], [1.38, 1.1, 5.3], [5.42, 0.79, 8.96], [8.06, 4.06, 0.2], [7.25, 10.77, 5.52], [2.03, 8.34, 9.4], [2.12, 0.84, 8.35], [1.04, 8.25, 6.32], [4.73, 4.09, 3.99], [3.32, 7.47, 1.37]], "In": [[4.81, 1.37, 5.81], [3.34, 10.53, 0.37], [10.68, 6.42, 3.76], [4.31, 9.08, 6.91]], "O": [[5.52, 10.14, 5.61], [6.74, 5.23, 6.93], [3.11, 8.04, 3.1], [6.71, 1.67, 4.97], [1.01, 2.87, 5.06], [6.19, 5.12, 3.91], [8.39, 5.33, 1.52], [3.1, 0.88, 4.62], [1.78, 7.71, 0.29], [8.32, 10.61, 6.96], [6.29, 6.63, 10.2], [0.58, 5.32, 2.12], [4.36, 4.68, 8.9], [10.22, 8.9, 5.82], [0.76, 4.88, 9.68], [6.2, 2.09, 7.91], [2.51, 9.22, 5.81], [7.24, 0.2, 10.08], [4.3, 3.04, 2.55], [2.21, 4.92, 7.3], [4.47, 8.79, 0.62], [9.65, 6.22, 7.27], [2.09, 10.18, 9.54], [6.3, 3.67, 0.39], [3.08, 5.0, 3.98], [7.62, 8.6, 1.51], [8.25, 4.47, 9.21], [3.64, 5.68, 1.09], [9.15, 2.92, 6.59], [1.25, 6.73, 5.27], [0.42, 0.22, 3.97], [1.74, 2.3, 9.34], [9.47, 2.88, 0.48], [4.52, 1.23, 10.5], [0.8, 7.84, 8.14], [3.62, 7.81, 8.6], [8.92, 2.83, 3.2], [0.88, 0.6, 6.98], [8.27, 10.33, 3.99], [5.55, 9.71, 8.57], [1.37, 2.66, 2.01], [10.01, 10.73, 1.09], [7.97, 7.98, 8.27], [6.25, 0.73, 2.1], [10.02, 8.26, 3.04], [4.44, 7.04, 6.08], [7.43, 7.73, 5.02], [3.84, 0.72, 7.64], [9.54, 1.69, 8.98], [9.72, 7.37, 10.76], [4.36, 3.43, 5.76], [9.31, 5.13, 4.57], [2.45, 0.02, 2.14]], "Zn": [[10.41, 3.54, 2.05], [2.33, 4.13, 5.58], [3.75, 6.08, 7.64], [0.45, 6.15, 0.34], [9.74, 7.45, 8.87], [6.66, 10.14, 0.94], [0.52, 5.55, 7.79], [6.16, 6.37, 5.41], [7.66, 8.43, 3.35], [9.75, 8.88, 1.15], [3.13, 6.86, 4.61], [5.44, 3.85, 7.46], [7.61, 1.43, 3.21], [10.74, 3.06, 9.71], [0.58, 0.82, 2.0], [2.46, 4.47, 2.12], [5.47, 2.19, 1.18], [5.08, 5.09, 10.73], [2.56, 3.97, 9.08], [9.8, 1.05, 7.19], [2.92, 1.8, 2.89], [2.83, 9.78, 3.84], [7.29, 6.07, 8.6], [8.61, 4.8, 6.43], [9.91, 3.13, 4.83], [7.8, 6.9, 0.61], [5.26, 8.16, 9.75], [8.68, 7.87, 6.43], [8.02, 2.74, 8.25], [7.58, 9.83, 8.56], [8.97, 0.98, 10.68], [7.9, 4.61, 3.26]]}}, "density": {"method": "The volume that VASP's r²SCAN+rVV10 gave after the learned potential's quench.", "known_error": "It was 4% from the measured density (root mean square) in 45 oxide glasses and dense films.", "g_per_cm3": 5.4}, "thermal_conductivity": {"method": "Calculated by the harmonic theory of Allen and Feldman, in r²SCAN+rVV10 without spin, by our plane-wave PAW DFT code. That relaxed the cell's atoms again at its volume, to 0.003 eV/Å, and found its force constants by perturbation theory, at 500 eV and Γ. They were interpolated to 4×4×4 wavevectors, with the long-ranged forces of the Born charges. A mode's diffusivity sums its couplings to the others by the heat flux, and we gave that sum's delta function a Gaussian's standard deviation of 0.95 meV, which is four spacings of the lower half of the modes. The modes have Bose–Einstein statistics, and the structure is frozen at every temperature. Anharmonicity, the long free paths of sound waves, any electrons' heat and a film's interfaces are left out.", "known_error": "It usually reads low, and it failed its check on films. For about 55 bulk oxide glasses at room temperature, it gave a median 0.8 of the measured value, and 0.65 to 1.1 for eight in ten. About a quarter of those were measured as diffusivities, which we multiplied by our own heat capacities. For 19 oxide and nitride films the median was 0.8 too, but that range was 0.5 to 1.6, and it predicted the changes between one laboratory's films no better than assuming none. In–Zn and In–Ga–Zn oxides read 0.45 to 0.75, and no oxide of Hf or Zr could be checked. Other temperatures are nearly unchecked, and the cold values can be much lower still, as Si₃N₄'s was at 100 K.", "at_300_k_w_per_m_k": 0.72, "along_x_y_and_z_at_300_k_w_per_m_k": [0.733, 0.721, 0.707], "by_temperature_w_per_m_k": {"100 K": 0.451, "150 K": 0.564, "200 K": 0.637, "250 K": 0.686, "300 K": 0.72, "400 K": 0.762, "500 K": 0.784, "600 K": 0.797}}, "dielectric_response": {"method": "Perturbation theory in r²SCAN+rVV10 by our DFT code, on a shifted 2×2×2 mesh, with the ions' part from the harmonic modes at Γ. One soft mode can dominate that part in a cell.", "known_error": "These weren't themselves checked against measurements. In 356 oxide cells both constants were a median 2% above those of a method in VASP, whose static constant erred by about 25% against measured oxides. That one was 1.6 to 1.8 times too high for five of nine films with much La or Zr, and only 0.4 to 0.6 of the four highest measured constants, those of Nb₂O₅, SrTa₂O₆, LaLuO₃ and a bismuth borate.", "electronic_dielectric_constant": 3.98, "static_dielectric_constant": 12.2, "mean_born_charges_e": {"Ga": 2.78, "In": 3.1, "O": -2.01, "Zn": 2.07}}, "run_times": ["r²SCAN+rVV10 relaxation, perturbation theory with a field and Allen–Feldman sums in our DFT code (99 atoms): 743 s on 16 vCPUs (AMD EPYC)."]}